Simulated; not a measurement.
{"formula": "Hf2V3Cr", "space_group": "R-3m", "property": "relaxed structure and formation energy", "method": {"name": "r²SCAN", "program": "dft", "known_error": "On magnetic metals in our tests, it missed measured formation enthalpies by 0.08 eV per atom and volumes by 2% on average. Its competing phases and elements may have used any of our builds. Put on one zero, their energies agreed within 0.13 meV per atom in nine of ten, but about one magnetic run in fifty ended in another state."}, "notes": ["A learned potential took the relaxation's first steps, and DFT finished it. No distortion of lower symmetry was looked for, except any that an order of spins or orbitals brings, so the crystal may be unstable against one.", "The values with spin–orbit coupling rest on a further run, with no atom moved and the spins started along c. All the others leave it out.", "The hull is built from a list of measured and predicted phases of these elements, in the same method. Most of those were relaxed by a learned potential and then loosely by DFT, which in a few left the potential's cell as it was.", "In our tests the cohesive energies of 22 transition metals missed by 0.4 eV per atom on average, and a compound carries its elements' errors in proportion.", "The states at the Fermi level are averaged over about 0.1 eV.", "Our list of phases has no other structure of this formula, so none was compared.", "r²SCAN puts the magnetic metals Cr, Fe and Co too low in energy beside many of their compounds, so one that has been made can seem unstable, most of all where that element is among its competing phases. In our tests, the formation energies of CoSb, Co₂P, Zr₂Co, HfCo₂, FeGe, FeSi and Cr₃Si lay about 0.1 to 0.2 eV per atom above measured ones, but those of Pt's alloys with Cr or Fe (CrPt₃, FePt, FePt₃ and Fe₃Pt) lay about as far below.", "r²SCAN can give a metal moments that are too large, or that the real one lacks, and can choose the wrong order."], "structure": {"cell": {"a": 5.195, "c": 12.655}, "sites": [["Hf", "6c", 0, 0, 0.3752], ["V", "9d", 0.5, 0, 0.5], ["Cr", "3a", 0, 0, 0]], "relaxed_in": "r²SCAN", "before_relaxation": {"source": "a calculated one from the Alexandria database", "space_group": "R-3m", "cell": {"a": 5.266, "c": 11.95}, "sites": [["Hf", "6c", 0, 0, 0.3735], ["V", "9d", 0.5, 0, 0.5], ["Cr", "3a", 0, 0, 0]]}}, "values": {"formation_energy_eV_per_atom": 0.01, "energy_above_hull_meV_per_atom": 10, "cohesive_energy_eV_per_atom": 5.03, "band_gap_eV": 0.0, "states_at_fermi_level_per_eV_per_atom": 1.38, "unenhanced_sommerfeld_coefficient_mJ_per_K2_per_mol_of_atoms": 3.25, "density_g_per_cm3": 9.46, "volume_Å3_per_atom": 16.43, "magnetic_order": "ferrimagnetic", "kind_of_order_is_decided_in_this_method": true, "net_moment_μB_per_formula_unit": 1.99, "formation_energy_with_spin_orbit_eV_per_atom": 0.004, "band_gap_with_spin_orbit_eV": 0.0, "states_at_fermi_level_with_spin_orbit_per_eV_per_atom": 1.38, "dimensions_of_bonding": 3, "is_polar": false, "nearest_neighbours_Å": {"V–Cr": 2.59, "Hf–V": 3.03}, "neighbours": {"Hf": "9 V (3 at 3.03 and 6 at 3.04 Å), 3 Cr at 3.05 Å and 4 Hf (1 at 3.16 and 3 at 3.18 Å)", "V": "2 Cr at 2.59 Å, 4 V at 2.60 Å and 6 Hf (2 at 3.03 and 4 at 3.04 Å) [icosahedron]", "Cr": "6 V at 2.59 Å and 6 Hf at 3.05 Å [icosahedron]"}, "lowest_mixture_of_other_formulas": [{"formula": "V", "share_of_atoms": 0.5}, {"formula": "Hf", "share_of_atoms": 0.333}, {"formula": "Cr", "share_of_atoms": 0.167}], "energy_above_that_mixture_meV_per_atom": 10}, "notes_on_the_results": {"notes": ["The formation energy is relative to hcp Hf, bcc V and antiferromagnetic bcc Cr."]}, "run_times": {"relaxation_and_ground_state": ["The learned potential PET-OMat, first guess at the structure, which DFT may not use (6 atoms): 11 s on 4 vCPUs (AMD EPYC).", "r²SCAN single point, 8 runs (spin-polarised): from 24 s (6 atoms, 98 k-points) to 3.5 min (6 atoms, 8×8×8 k-mesh, light settings) on 4 vCPUs (AMD EPYC), summing to 16 min.", "r²SCAN single point, 5 runs (12 atoms, spin-polarised, light settings): from 63 s (224 k-points) to 4.3 min (256 k-points) on 16 vCPUs (AMD EPYC), summing to 13 min.", "r²SCAN relaxation, 3 runs (6 atoms): from 17 s (500 k-points, 6 steps) to 19 s (7×7×7 k-mesh, 7 steps) on 4 vCPUs (AMD EPYC), summing to 53 s.", "r²SCAN relaxation, 4 runs (6 atoms, spin-polarised): from 11 s (7×7×7 k-mesh, 2 steps) to 19 s (7×7×7 k-mesh, 8 steps) on 16 vCPUs (AMD EPYC), summing to 62 s.", "r²SCAN single point, 12 runs: from 9 s (6 atoms, 8×8×8 k-mesh, light settings) to 51 s (12 atoms, 242 k-points, spin-polarised, light settings) on 4 vCPUs (AMD EPYC), summing to 6.3 min.", "r²SCAN single point, 3 runs (spin-polarised, light settings): from 22 s (6 atoms, 484 k-points) to 62 s (12 atoms, 256 k-points) on 16 vCPUs (AMD EPYC), summing to 1.8 min.", "r²SCAN single point with band energies (6 atoms, 1,024 k-points, bands at 247 k-points, spin-polarised): 18 s on 16 vCPUs (AMD EPYC).", "r²SCAN single point with density of states (6 atoms, 6×6×6 k-mesh, 12×12×12 k-mesh for the density of states, spin-polarised): 14 s on 16 vCPUs (AMD EPYC).", "r²SCAN+SOC single point with density of states (6 atoms, 6×6×6 k-mesh, 12×12×12 k-mesh for the density of states): 22 s on 16 vCPUs (AMD EPYC).", "Together these used 6.1 vCPU-hours."]}}